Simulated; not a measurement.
{"formula": "AgInPoSe", "space_group": "I2_12_12_1", "property": "band gap", "method": {"name": "HSE06, without phonons or spin–orbit coupling, but for the values that name the coupling", "program": "dft", "known_error": "We have no test against measurement on compounds of Po or At, and in our tests on 56 of Tl, Pb or Bi, HSE06 without spin–orbit coupling missed the measured gap by 0.5 eV on average, and was usually too wide."}, "notes": ["The change that spin–orbit coupling makes to the gap is from HSE06 made self-consistent with it.", "In our tests on 16 gaps under 4 eV, HSE06 with the coupling was 0.2 eV narrower than measured on average, and it can be 1 eV narrower in an ionic crystal.", "The remaining notes are on the crystal's structure and ground state.", "Nearly all the compounds of Po from which the hull is built are copies of like elements' compounds, so a missing competing phase is likelier than usual.", "r²SCAN+rVV10 puts Cu's and Ag's filled d levels too high, so such a compound's gap is typically 0.6 to 1.1 eV too narrow, and can close."], "caution": "Some of these results are doubtful; see the notes after them.", "values": {"band_gap_eV": 0.46, "gap_type": "direct", "valence_top_at": "Γ", "conduction_bottom_at": "Γ", "least_direct_gap_eV": 0.46, "band_gap_with_spin_orbit_eV": 0.0}, "structure": {"cell": {"a": 6.172, "b": 6.543, "c": 12.492}, "sites": [["Ag", "4c", 0, 0.25, 0.091], ["In", "4c", 0, 0.25, 0.6244], ["Po", "4a", 0.7825, 0, 0.25], ["Se", "4b", 0.25, 0.9766, 0]], "relaxed_in": "r²SCAN+rVV10", "starting_structure": "a guess, made by putting other elements into another crystal's structure, with its cell estimated from like compounds, by learned potentials and a fit to DFT's volumes"}, "ground_state": {"method": "r²SCAN+rVV10", "program": "dft", "energy_above_hull_meV_per_atom": 43, "band_gap_eV": 0.0, "band_gap_with_spin_orbit_eV": 0.0, "magnetic_order": "none"}, "notes_on_the_results": {"notes": ["With the coupling, any gap is under 0.05 eV."]}, "run_times": {"this_property": ["HSE06 single point with band energies, 6 runs (8 atoms): from 44 s (32 k-points, bands at 3 k-points) to 74 s (75 k-points, bands at 4 k-points) on 16 vCPUs (Intel Xeon), summing to 5.5 min.", "HSE06 single point, 3 runs (8 atoms): from 14 s (32 k-points) to 51 s (75 k-points) on 16 vCPUs, summing to 1.7 min.", "HSE06+SOC single point with band energies (8 atoms, 48 k-points, bands at 1 k-point): 2.9 min on 32 vCPUs (AMD EPYC).", "Together these used 3.4 vCPU-hours."]}}